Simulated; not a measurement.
{"formula": "Tl2SiS3", "space_group": "P-1", "property": "phonon spectrum", "method": {"name": "harmonic phonons by finite displacements in r²SCAN+rVV10", "program": "The DFT code for the forces and phonopy 4.13 for the interpolation, with our own scripts for the force constants and sums", "known_error": "In our tests of r²SCAN on insulators without moments, the highest optical frequency at Γ, without any longitudinal shift, was typically 1.3% from the measured one (91 crystals) and the entropy at 298 K 1.2% (62), with nine in ten within about 6 and 4%, but one soft polar mode was 30% too low."}, "notes": ["The force constants are from frozen waves at 8 distinct wavevectors, on a superlattice that is at least 13 Å across.", "The LO–TO splitting is from Born charges and ε∞ found by perturbation theory with r²SCAN.", "The optical frequencies at Γ are without the shift of the longitudinal modes.", "The sums over the modes are given whether or not the crystal survives to each temperature, and leave out anharmonicity and thermal expansion.", "An instability between the calculated wavevectors could be missed, as could a weak one to a uniform strain.", "The Debye temperature is that of a Debye spectrum with the same mean frequency, and can lie far from the usual one, which rests on the sound waves.", "The dispersion's lines are in the reciprocal axes of the conventional cell, and run from Γ up to the wave that doubles the primitive cell. A point with * is interpolated, which is least sure for the lowest branches, and can make a real mode imaginary. At ζ = 0 the longitudinal modes have their shift for that direction.", "Wavevectors q are in the reciprocal axes of the conventional cell.", "The vibrations are calculated without spin–orbit coupling, which can shift them with such heavy atoms.", "The remaining notes are on the crystal's structure and ground state.", "The gap in r²SCAN+rVV10 is typically 20 to 30% too narrow, by our tests.", "With spin–orbit coupling a gap in r²SCAN+rVV10 is usually too narrow, so it needn't be nearer the real one than the gap without."], "caution": "The crystal's structure or ground state is in some doubt; see the notes after the results.", "values": {"has_imaginary_modes": false, "highest_frequency_cm-1": 590, "optical_frequencies_at_gamma_cm-1": [33, 35, 35, 38, 41, 42, 44, 45, 52, 65, 77, 77, 92, 100, 115, 119, 124, 160, 175, 186, 201, 220, 228, 239, 276, 378, 382, 404, 490, 510, 552, 565, 565], "highest_longitudinal_frequency_at_gamma_cm-1": 590, "frequencies_at_zone_boundary_cm-1": {"q = (1/2, 0, 0)": [18, 19, 27, 31, 34, 36, 37, 40, 44, 45, 51, 58, 72, 76, 80, 91, 105, 112, 124, 138, 166, 177, 185, 199, 216, 227, 240, 277, 377, 382, 404, 489, 510, 558, 570, 583], "q = (0, 1/2, 0)": [21, 27, 28, 31, 34, 38, 39, 44, 46, 47, 54, 58, 76, 92, 105, 110, 111, 116, 131, 151, 171, 180, 196, 207, 218, 234, 239, 271, 378, 382, 399, 490, 519, 549, 558, 567], "q = (0, 0, 1/2)": [22, 23, 26, 28, 32, 37, 38, 39, 41, 48, 50, 61, 67, 74, 83, 99, 101, 110, 122, 132, 160, 187, 192, 198, 218, 229, 240, 278, 381, 381, 404, 509, 518, 558, 567, 569], "q = (0, 1/2, 1/2)": [22, 24, 29, 30, 35, 37, 39, 42, 43, 47, 47, 64, 74, 95, 100, 106, 111, 114, 130, 154, 167, 175, 199, 207, 219, 234, 238, 274, 378, 382, 399, 494, 520, 548, 559, 562], "q = (1/2, 0, 1/2)": [23, 25, 26, 32, 33, 34, 37, 41, 45, 48, 50, 56, 73, 75, 79, 89, 101, 118, 122, 132, 166, 179, 185, 197, 218, 228, 239, 276, 379, 381, 404, 498, 510, 563, 571, 574], "q = (1/2, 1/2, 0)": [24, 27, 28, 32, 37, 37, 41, 43, 45, 46, 48, 59, 78, 96, 104, 110, 112, 118, 129, 151, 171, 184, 196, 204, 218, 234, 238, 273, 377, 382, 398, 488, 518, 550, 566, 567], "q = (1/2, 1/2, 1/2)": [25, 26, 29, 30, 35, 40, 40, 42, 45, 48, 54, 56, 83, 98, 105, 110, 112, 119, 133, 156, 177, 178, 193, 201, 219, 234, 239, 270, 377, 382, 398, 488, 517, 550, 561, 576]}, "dispersion_cm-1": {"(ζ, 0, 0)": {"ζ = 0": [0, 0, 0, 33, 35, 35, 38, 41, 42, 45, 45, 52, 67, 77, 90, 92, 100, 115, 121, 139, 160, 175, 186, 201, 220, 228, 245, 276, 378, 382, 404, 491, 510, 552, 565, 589], "ζ = 1/4*": [9, 18, 28, 31, 32, 36, 39, 39, 43, 44, 46, 55, 71, 76, 84, 95, 98, 114, 123, 138, 163, 176, 186, 200, 218, 228, 242, 277, 377, 382, 404, 490, 510, 555, 567, 587], "ζ = 1/2": [18, 19, 27, 31, 34, 36, 37, 40, 44, 45, 51, 58, 72, 76, 80, 91, 105, 112, 124, 138, 166, 177, 185, 199, 216, 227, 240, 277, 377, 382, 404, 489, 510, 558, 570, 583]}, "(0, ζ, 0)": {"ζ = 0": [0, 0, 0, 33, 35, 35, 38, 41, 43, 44, 45, 52, 69, 77, 84, 100, 107, 115, 121, 130, 160, 175, 196, 201, 222, 228, 241, 276, 378, 382, 404, 492, 517, 552, 565, 569], "ζ = 1/4*": [15, 22, 29, 31, 34, 36, 38, 41, 44, 47, 50, 53, 73, 91, 93, 105, 107, 116, 130, 137, 165, 177, 198, 201, 218, 231, 241, 274, 378, 382, 401, 491, 518, 551, 561, 569], "ζ = 1/2": [21, 27, 28, 31, 34, 38, 39, 44, 46, 47, 54, 58, 76, 92, 105, 110, 111, 116, 131, 151, 171, 180, 196, 207, 218, 234, 239, 271, 378, 382, 399, 490, 519, 549, 558, 567]}, "(0, 0, ζ)": {"ζ = 0": [0, 0, 0, 33, 35, 35, 38, 41, 44, 45, 47, 52, 65, 77, 78, 100, 113, 115, 122, 130, 160, 175, 186, 201, 228, 233, 242, 276, 380, 382, 404, 510, 518, 552, 565, 570], "ζ = 1/4*": [13, 13, 28, 33, 33, 36, 36, 39, 43, 47, 50, 52, 66, 75, 80, 99, 104, 116, 122, 130, 160, 184, 187, 199, 226, 229, 240, 277, 381, 382, 404, 510, 518, 555, 565, 570], "ζ = 1/2": [22, 23, 26, 28, 32, 37, 38, 39, 41, 48, 50, 61, 67, 74, 83, 99, 101, 110, 122, 132, 160, 187, 192, 198, 218, 229, 240, 278, 381, 381, 404, 509, 518, 558, 567, 569]}}, "density_of_states": {"bin_width_cm-1": 40, "percent_of_modes": [19, 17, 13, 6, 10, 9, 4, 0, 0, 7, 2, 0, 6, 3, 6]}, "mean_frequency_cm-1": 191, "mean_frequency_by_element_cm-1": {"Tl": 42, "Si": 385, "S": 225}, "debye_temperature_of_the_mean_frequency_K": 366, "widest_gap_cm-1": 98, "branch_groups": [{"branches": 27, "range_cm-1": [0, 245], "kinetic_energy_percent": {"S": 48, "Tl": 44}}, {"branches": 1, "range_cm-1": [270, 278], "kinetic_energy_percent": {"S": 75, "Si": 25}}, {"branches": 2, "range_cm-1": [376, 383], "kinetic_energy_percent": {"S": 70, "Si": 30}}, {"branches": 1, "range_cm-1": [398, 404], "kinetic_energy_percent": {"S": 100}}, {"branches": 2, "range_cm-1": [486, 526], "kinetic_energy_percent": {"Si": 61, "S": 39}}, {"branches": 3, "range_cm-1": [548, 590], "kinetic_energy_percent": {"Si": 65, "S": 35}}], "zero_point_energy_meV_per_atom": 35.5, "vibrational_free_energy_meV_per_atom": {"50 K": 33, "100 K": 26, "200 K": -1, "298 K": -38, "600 K": -192, "1000 K": -454}, "vibrational_entropy_J_per_K_mol_atoms": {"50 K": 9.9, "100 K": 19.0, "200 K": 31.6, "298 K": 40.1, "600 K": 56.5, "1000 K": 69.0}, "isochoric_heat_capacity_J_per_K_mol_atoms": {"50 K": 10.8, "100 K": 15.7, "200 K": 20.4, "298 K": 22.4, "600 K": 24.2, "1000 K": 24.7}, "isochoric_specific_heat_at_298_K_J_per_g_K": 0.252, "mean_on_site_force_constant_N_per_m": {"Tl": 28, "Si": 301, "S": 134}, "rms_displacement_along_one_axis_at_298_K_Å": {"Tl": 0.187, "Si": 0.134, "S": 0.156}, "rms_displacement_along_one_axis_at_0_K_Å": {"Tl": 0.048, "Si": 0.052, "S": 0.061}, "rms_displacement_by_axis_at_298_K_Å": {"Tl": {"a": 0.204, "b": 0.187, "c": 0.18}, "Si": {"a": 0.149, "b": 0.131, "c": 0.123}, "S": {"a": 0.168, "b": 0.159, "c": 0.143}}}, "structure": {"cell": {"a": 6.549, "b": 6.681, "c": 8.328, "alpha": 68.2, "beta": 90.86, "gamma": 68.52}, "sites": [["Tl", "2i", 0.0592, 0.1115, 0.1713], ["Tl", "2i", 0.3112, 0.2574, 0.6098], ["Si", "2i", 0.4538, 0.4318, 0.1789], ["S", "2i", 0.1277, 0.5076, 0.2269], ["S", "2i", 0.2996, 0.7474, 0.5977], ["S", "2i", 0.479, 0.7511, 0.9962]], "relaxed_in": "r²SCAN+rVV10", "starting_structure": "a calculated one from the Materials Project"}, "ground_state": {"method": "r²SCAN+rVV10", "program": "dft", "energy_above_hull_meV_per_atom": 0, "magnetic_order": "none"}, "notes_on_the_results": {"notes": ["The zone's boundary is listed only where a wave doubles the cell. The softest mode there has 81% of its kinetic energy on Tl and 14% on S. Tl moves furthest.", "The remaining notes are on the crystal's structure and ground state.", "Learned potentials relaxed some other structures of this formula and put them higher, and DFT didn't calculate them, so one may still be lower."]}, "run_times": {"this_property": ["r²SCAN+rVV10 single point, 163 runs: from 8 s (12 atoms, 96 k-points) to 24 s (24 atoms, 48 k-points) on 16 vCPUs (AMD EPYC), summing to 43 min.", "r²SCAN DFPT permittivity and Born charges with their ground state (12 atoms, 48 k-points, further k-points of its own for the field's response): 36 s on 16 vCPUs (AMD EPYC).", "phonopy, phonon spectrum and thermal properties from given force constants (12 atoms): 4 s on 4 vCPUs (AMD EPYC).", "phonopy, phonon density of states from given force constants (12 atoms): 2 s on 4 vCPUs (AMD EPYC).", "phonopy, phonon dispersion from given force constants (12 atoms): 1 s on 4 vCPUs (AMD EPYC).", "Together these used 12 vCPU-hours."]}}